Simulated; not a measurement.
{"formula": "RbNaOs2O8", "space_group": "C2/m", "property": "orbital make-up of the electronic states", "method": {"name": "r²SCAN, with Löwdin's projections of the states", "program": "our DFT code", "known_error": "In our tests on 61 crystals, our DFT code and VASP agreed within 0.05 eV on a centre and 1 point on a share nine times in ten, but another choice of orbitals often changes a share by 10 to 60% of itself, and typically moves a centre by 0.1 eV, or by 0.3 for an early metal's d and 0.7 for a metal's p."}, "notes": ["Our DFT code projects the states on free atoms' orbitals, made orthogonal by Löwdin's method, and our own script averages over energy, so counts and shares are approximate.", "A shell's centre is the mean energy of the middle 80% of its filled states, over all its element's atoms, and its marks are the means around their 10% and 90% points. Its count includes its share of the bonds, so a formally empty shell has one too.", "What a shell has below the lowest energy that is counted, as in the 2s bands of N, O and F, is left out, so its count can be short.", "Energies are from the valence-band top, and states are counted down to −12 eV, or −17 for Rb 4p. A shell may have gaps between its marks, so its centre is a mean and needn't be a level. Weight in a distant band can pull a mark far out, and the centre too.", "The shares of the highest filled and the lowest empty state are means over any states that are degenerate with them. Those within 0.3 eV can differ, since a flatter band nearby can outweigh that state.", "The rest of the states lies in shells that aren't named, such as most elements' outer s, or in no orbital, as between the atoms. Most metals' empty p shells aren't projected on, so their neighbours' counts and shares take in part of that weight.", "These states are calculated without spin–orbit coupling, which would split Os 5d and Rb 4p.", "The remaining notes are on the crystal's structure and ground state.", "The magnetic orders were compared without spin–orbit coupling, which is strong on Os, and can change which is lowest.", "r²SCAN can choose the wrong magnetic order, or give one to a crystal that really has none."], "caution": "The crystal's structure or ground state is in some doubt; see the notes after the results.", "structure": {"cell": {"a": 10.446, "b": 5.928, "c": 7.674, "beta": 90.45}, "sites": [["Rb", "2a", 0, 0, 0], ["Na", "2c", 0, 0, 0.5], ["Os", "4i", 0.33, 0, 0.2329], ["O", "4i", 0.1727, 0, 0.3051], ["O", "4i", 0.3199, 0, 0.006], ["O", "8j", 0.0838, 0.2653, 0.6965]], "relaxed_in": "r²SCAN", "starting_structure": "a calculated one from the Alexandria database"}, "values": {"filled_shells": {"Rb 4p": {"electrons_per_atom": 6.0, "centre_eV": -10.99, "lower_mark_eV": -11.0, "upper_mark_eV": -10.7}, "Os 5d": {"electrons_per_atom": 4.8, "centre_eV": -7.53, "lower_mark_eV": -7.9, "upper_mark_eV": -4.0}, "O 2p": {"electrons_per_atom": 4.7, "centre_eV": -5.03, "lower_mark_eV": -7.7, "upper_mark_eV": -3.3}}, "shares_within_0.3_eV_of_the_valence_band_top_percent": {"O 2p": 56, "Os 5d": 41, "the rest": 3}, "shares_within_0.3_eV_of_the_conduction_band_bottom_percent": {"O 2p": 55, "Os 5d": 42, "the rest": 4}, "shares_of_the_highest_filled_state_percent": {"O 2p": 57, "Os 5d": 41, "the rest": 2}, "shares_of_the_lowest_empty_state_percent": {"O 2p": 54, "Os 5d": 42, "the rest": 5}}, "ground_state": {"method": "r²SCAN", "program": "our DFT code", "energy_above_hull_meV_per_atom": 47, "magnetic_order": "antiferromagnetic", "kind_of_order_is_decided_in_this_method": false}, "notes_on_the_results": {"notes": ["The highest energy at which Rb 4p holds most of the states is −10.91 eV, and the next band begins 2.80 eV above that.", "The remaining notes are on the crystal's structure and ground state.", "The crystal's relaxation began in space group P-3m1 with 12 atoms in the primitive cell, and didn't keep that symmetry.", "The magnetic order is undecided, since the lowest states are too close to rank with confidence.", "Without a U, the gap in r²SCAN of a compound with moments on an open d shell can be several times too narrow."]}, "run_times": {"this_property": ["Our DFT code, r²SCAN single point with density of states (24 atoms, 6×6×6 k-mesh, 11×11×11 k-mesh for the density of states, spin-polarised): 3.0 min on 16 vCPUs (Intel Xeon)."]}}